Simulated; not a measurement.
{"formula": "Ca2MnSi2", "space_group": "C2/m", "property": "relaxed structure and formation energy", "method": {"name": "r²SCAN", "program": "dft", "known_error": "On magnetic metals in our tests, it missed measured formation enthalpies by 0.08 eV per atom and volumes by 2% on average. Its competing phases and elements may have used any of our builds. Put on one zero, their energies agreed within 0.13 meV per atom in nine of ten, but about one magnetic run in fifty ended in another state."}, "notes": ["A learned potential took the relaxation's first steps, and DFT finished it. No distortion of lower symmetry was looked for, except any that an order of spins or orbitals brings, so the crystal may be unstable against one.", "The hull is built from a list of measured and predicted phases of these elements, in the same method. Most of those were relaxed by a learned potential and then loosely by DFT, which in a few left the potential's cell as it was.", "In our tests the cohesive energies of 22 transition metals missed by 0.4 eV per atom on average, and a compound carries its elements' errors in proportion.", "A label such as Ca1 counts that element's sites, in the structure's order.", "The formation energy is relative to fcc Ca, antiferromagnetic δ-Mn (lower in r²SCAN than its usual form) and diamond Si.", "Our list of phases has no other structure of this formula, so none was compared.", "r²SCAN can give a metal moments that are too large, or that the real one lacks, and can choose the wrong order."], "caution": "Some of these results are doubtful; see the notes after them.", "values": {"formation_energy_eV_per_atom": -0.508, "energy_above_hull_meV_per_atom": 50, "cohesive_energy_eV_per_atom": 3.85, "band_gap_eV": 0.0, "states_at_fermi_level_per_eV_per_atom": 0.29, "unenhanced_sommerfeld_coefficient_mJ_per_K2_per_mol_of_atoms": 0.68, "density_g_per_cm3": 2.94, "volume_Å3_per_atom": 21.59, "magnetic_order": "antiferromagnetic", "kind_of_order_is_decided_in_this_method": true, "net_moment_μB_per_formula_unit": 0.0, "dimensions_of_bonding": 3, "is_polar": false, "nearest_neighbours_Å": {"Si–Si": 2.48, "Mn–Si": 2.52, "Ca–Si": 3.05}, "neighbours": {"Ca1": "6 Si (2 at 3.05, 2 at 3.08 and 2 at 3.17 Å), 4 Mn (1 at 3.15, 2 at 3.16 and 1 at 3.28 Å) and 5 Ca at 3.67 to 3.85 Å [1 more Si at 3.64 Å]", "Ca2": "6 Si (1 at 3.05, 4 at 3.07 and 1 at 3.31 Å), 2 Mn at 3.42 Å and 7 Ca at 3.52 to 3.85 Å", "Mn": "4 Si (1 at 2.52, 2 at 2.59 and 1 at 2.62 Å), 6 Ca at 3.15 to 3.42 Å and 2 Mn at 3.21 Å", "Si1": "1 Si at 2.51 Å, 3 Mn (1 at 2.52 and 2 at 2.59 Å) and 5 Ca (1 at 3.05, 2 at 3.08 and 2 at 3.17 Å) [1 more Ca at 3.64 Å]", "Si2": "1 Si at 2.48 Å, 1 Mn at 2.62 Å (Si–Si–Mn 121°) and 7 Ca (2 at 3.05, 4 at 3.07 and 1 at 3.31 Å)"}, "lowest_mixture_of_other_formulas": [{"formula": "CaMnSi", "space_group": "P4/nmm", "share_of_atoms": 0.6, "formation_energy_eV_per_atom": -0.525, "structure_is_from": "the Materials Project"}, {"formula": "CaSi", "space_group": "Cmcm", "share_of_atoms": 0.4, "formation_energy_eV_per_atom": -0.609, "structure_is_from": "the Materials Project"}], "energy_above_that_mixture_meV_per_atom": 50}, "structure": {"cell": {"a": 10.913, "b": 4.386, "c": 10.382, "beta": 119.67}, "sites": [["Ca", "4i", 0.007, 0, 0.1803], ["Ca", "4i", 0.1851, 0, 0.6063], ["Mn", "4i", 0.2776, 0, 0.1244], ["Si", "4i", 0.3683, 0, 0.9433], ["Si", "4i", 0.4927, 0, 0.6153]], "relaxed_in": "r²SCAN", "before_relaxation": {"source": "a calculated one from the Alexandria database", "space_group": "C2/m", "cell": {"a": 10.991, "b": 4.288, "c": 10.299, "beta": 119.98}, "sites": [["Ca", "4i", 0.0062, 0, 0.1788], ["Ca", "4i", 0.1863, 0, 0.6071], ["Mn", "4i", 0.2722, 0, 0.1144], ["Si", "4i", 0.3575, 0, 0.9393], ["Si", "4i", 0.4975, 0, 0.6187]]}}, "notes_on_the_results": {"notes": ["The states at the Fermi level are averaged over about 0.1 eV. Its bands overlap so little that this average may be what gives it most of them, so they and the Sommerfeld coefficient are only rough.", "It has no gap, as the valence and conduction bands overlap, by at least 0.07 eV."]}, "run_times": {"relaxation_and_ground_state": ["The learned potential PET-OMat, first guess at the structure, which DFT may not use (10 atoms): 7 s on 4 vCPUs (AMD EPYC).", "r²SCAN single point (10 atoms, 48 k-points, spin-polarised): 23 s on 4 vCPUs (Intel Xeon).", "r²SCAN single point, 14 runs (spin-polarised): from 8 s (20 atoms, 80 k-points, light settings) to 58 s (20 atoms, 288 k-points) on 16 vCPUs (Intel Xeon), summing to 5.0 min.", "r²SCAN relaxation, 3 runs (spin-polarised, 6 steps): from 32 s (10 atoms, 200 k-points) to 70 s (20 atoms, 96 k-points) on 16 vCPUs (Intel Xeon), summing to 2.5 min.", "r²SCAN single point with band energies, 3 runs (20 atoms, 288 k-points, spin-polarised): from 26 s (bands at 45 k-points) to 2.5 min (bands at 173 k-points) on 16 vCPUs, summing to 4.1 min.", "Together these used 3.1 vCPU-hours."]}}